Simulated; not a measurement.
{"formula": "HfCuAl2", "space_group": "Cmcm", "property": "relaxed structure and formation energy", "method": {"name": "r²SCAN", "program": "dft", "known_error": "On alloys and other crystals with few anions or none in our tests, it missed measured formation enthalpies by 0.05 eV per atom and volumes by 1.5% on average. Its competing phases and elements may have used any of our builds. Put on one zero, their energies agreed within 0.13 meV per atom in nine of ten, but about one magnetic run in fifty ended in another state."}, "notes": ["A learned potential took the relaxation's first steps, and DFT finished it. No distortion of lower symmetry was looked for, except any that an order of spins or orbitals brings, so the crystal may be unstable against one.", "The values with spin–orbit coupling rest on a further run, with no atom moved. All the others leave it out.", "The hull is built from a list of measured and predicted phases of these elements, in the same method. Most of those were relaxed by a learned potential and then loosely by DFT, which in a few left the potential's cell as it was.", "In our tests the cohesive energies of 22 transition metals missed by 0.4 eV per atom on average, and a compound carries its elements' errors in proportion.", "The states at the Fermi level are averaged over about 0.1 eV.", "The formation energy is relative to hcp Hf, fcc Cu and fcc Al.", "Our list of phases has no other structure of this formula, so none was compared."], "structure": {"cell": {"a": 3.957, "b": 9.702, "c": 6.615}, "sites": [["Hf", "4c", 0, 0.0689, 0.25], ["Cu", "4c", 0, 0.779, 0.25], ["Al", "8f", 0, 0.3685, 0.0557]], "relaxed_in": "r²SCAN", "before_relaxation": {"source": "a calculated one from the Alexandria database", "space_group": "Cmcm", "cell": {"a": 4.004, "b": 9.784, "c": 6.618}, "sites": [["Hf", "4c", 0, 0.069, 0.25], ["Cu", "4c", 0, 0.7806, 0.25], ["Al", "8f", 0, 0.3696, 0.0548]]}}, "values": {"formation_energy_eV_per_atom": -0.379, "energy_above_hull_meV_per_atom": 71, "cohesive_energy_eV_per_atom": 4.74, "band_gap_eV": 0.0, "states_at_fermi_level_per_eV_per_atom": 0.64, "unenhanced_sommerfeld_coefficient_mJ_per_K2_per_mol_of_atoms": 1.5, "density_g_per_cm3": 7.74, "volume_Å3_per_atom": 15.87, "magnetic_order": "none", "formation_energy_with_spin_orbit_eV_per_atom": -0.38, "band_gap_with_spin_orbit_eV": 0.0, "states_at_fermi_level_with_spin_orbit_per_eV_per_atom": 0.65, "dimensions_of_bonding": 3, "is_polar": false, "nearest_neighbours_Å": {"Cu–Al": 2.48, "Hf–Cu": 2.81}, "neighbours": {"Hf": "3 Cu (1 at 2.81 and 2 at 2.84 Å), 10 Al (4 at 2.89, 4 at 3.06 and 2 at 3.18 Å) and 2 Hf at 3.57 Å", "Cu": "6 Al (2 at 2.48 and 4 at 2.51 Å) and 3 Hf (1 at 2.81 and 2 at 2.84 Å)", "Al": "3 Cu (1 at 2.48 and 2 at 2.51 Å), 2 Al at 2.57 and 2.66 Å and 5 Hf (2 at 2.89, 2 at 3.06 and 1 at 3.18 Å) [2 more Al at 3.12 Å]"}, "shortest_distances_of_other_pairs_Å": {"Cu–Cu": 3.89}, "lowest_mixture_of_other_formulas": [{"formula": "Hf2CuAl3", "space_group": "R-3m", "share_of_atoms": 0.6, "formation_energy_eV_per_atom": -0.502, "structure_is_from": "the Materials Project"}, {"formula": "HfCu6Al6", "space_group": "Immm", "share_of_atoms": 0.325, "formation_energy_eV_per_atom": -0.34, "structure_is_from": "Alexandria"}, {"formula": "HfAl2", "space_group": "P6_3/mmc", "share_of_atoms": 0.075, "formation_energy_eV_per_atom": -0.512, "structure_is_from": "the Materials Project"}], "energy_above_that_mixture_meV_per_atom": 71}, "notes_on_the_results": {"notes": ["No lower state came from starting with parallel or opposed spins. The first, coarse run had moments, which died in the relaxation."]}, "run_times": {"relaxation_and_ground_state": ["The learned potential PET-MAD, first guess at the structure, which DFT may not use (8 atoms): 13 s on 4 vCPUs (AMD EPYC).", "r²SCAN single point, 8 runs (8 atoms): from 8 s (240 k-points, light settings) to 38 s (750 k-points) on 4 vCPUs (Intel Xeon), summing to 2.8 min.", "r²SCAN single point, 4 runs (16 atoms, spin-polarised, light settings): from 13 s (120 k-points) to 23 s (144 k-points) on 16 vCPUs (Intel Xeon), summing to 70 s.", "r²SCAN relaxation, 3 runs (8 atoms): from 15 s (750 k-points, 4 steps) to 30 s (288 k-points, spin-polarised, 6 steps) on 16 vCPUs (Intel Xeon), summing to 62 s.", "r²SCAN single point with band energies (8 atoms, 320 k-points, bands at 301 k-points): 11 s on 16 vCPUs (Intel Xeon).", "r²SCAN single point with density of states (8 atoms, 162 k-points, 1,296-point k-mesh for the density of states): 47 s on 4 vCPUs (Intel Xeon).", "r²SCAN+SOC single point with density of states (8 atoms, 162 k-points, 1,296-point k-mesh for the density of states): 28 s on 16 vCPUs (Intel Xeon).", "Together these used 61 vCPU-minutes."]}}